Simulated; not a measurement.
{"material": "amorphous Al₇₃Hf₂₀Y₇ oxide", "nominal_atomic_percent": {"Al": 28.08, "Hf": 7.69, "O": 61.54, "Y": 2.69}, "how_its_cells_were_made": "The learned potential PET-MAD-S 1.6 cooled 6 melts of about 100 atoms (starting temperature 3200 to 4300 K) at 70 to 95 K/ps, with its pressure corrected to DFT's, to 45% of their starting temperature, and then to 300 K in a few ps. VASP, in r²SCAN+rVV10 without spin, then relaxed each glass's atoms and volume at 0 K. Springs kept the hot anions from pairing. So fast a quench leaves more disorder than a real glass has, and the composition may really crystallise or unmix.", "cells": 6, "density": {"method": "The volume that VASP's r²SCAN+rVV10 gave after the learned potential's quench.", "known_error": "It was 4% from the measured density (root mean square) in 45 oxide glasses and dense films.", "g_per_cm3": 4.87}, "thermal_conductivity": {"method": "Calculated by the harmonic theory of Allen and Feldman, in r²SCAN+rVV10 without spin, by our plane-wave PAW DFT code. That relaxed each cell's atoms again at its volume, to 0.003 eV/Å, and found its force constants by perturbation theory, at 500 eV and Γ. They were interpolated to 4×4×4 wavevectors, with the long-ranged forces of the Born charges. A mode's diffusivity sums its couplings to the others by the heat flux, and we gave that sum's delta function a Gaussian's standard deviation of 1.3 to 1.5 meV, which is four spacings of the lower half of the modes. The modes have Bose–Einstein statistics, and the structure is frozen at every temperature. Anharmonicity, the long free paths of sound waves, any electrons' heat and a film's interfaces are left out.", "known_error": "It usually reads low, and it failed its check on films. For about 55 bulk oxide glasses at room temperature, it gave a median 0.8 of the measured value, and 0.65 to 1.1 for eight in ten. About a quarter of those were measured as diffusivities, which we multiplied by our own heat capacities. For 19 oxide and nitride films the median was 0.8 too, but that range was 0.5 to 1.6, and it predicted the changes between one laboratory's films no better than assuming none. In–Zn and In–Ga–Zn oxides read 0.45 to 0.75, and no oxide of Hf or Zr could be checked. Other temperatures are nearly unchecked, and the cold values can be much lower still, as Si₃N₄'s was at 100 K.", "numerical_tests": "In tests on three to fourteen oxide cells each, other k-points, a higher cutoff or HSE06 moved the value at 300 K by under 2%. Twice the atoms moved Al₂O₃'s by 2%, and SiO₂'s by −1 ± 8%. VASP's force constants, with our own sum, agreed within 3% in two cells.", "at_300_k_w_per_m_k": 1.06, "its_standard_error_over_the_cells": 0.02, "by_cell_at_300_k_w_per_m_k": {"1": 1.04, "2": 1.06, "3": 1.14, "4": 1.06, "5": 1.04, "6": 1.01}, "thermal_diffusivity_at_300_k_mm2_per_s": 0.429, "by_temperature_w_per_m_k": {"100 K": 0.423, "150 K": 0.648, "200 K": 0.825, "250 K": 0.958, "300 K": 1.06, "400 K": 1.18, "500 K": 1.26, "600 K": 1.3}}, "minimum_thermal_conductivity": {"method": "Cahill and Pohl's formula, for comparison, with the speeds of sound from Voigt's averages of VASP's r²SCAN+rVV10 elastic constants. For those a learned potential proposed how the ions follow a strain.", "known_error": "For about 75 oxides and nitrides, the value at 300 K was a median 1.0 times the measured one, and 0.7 to 1.6 for eight in ten. Such cells' Young's moduli average about a fifth under the measured ones, so the speeds are probably a tenth low.", "longitudinal_and_transverse_speeds_km_per_s": [6.46, 3.48], "at_300_k_w_per_m_k": 1.2, "at_high_temperature_w_per_m_k": 1.5}, "thermodynamics": {"method": "Our harmonic sums over the same r²SCAN+rVV10 modes of our DFT code, at constant volume.", "known_error": "They weren't checked against measurements. They leave out anharmonicity, expansion, the glass transition and the configurational entropy.", "heat_capacity_j_per_g_k": {"100 K": 0.168, "150 K": 0.276, "200 K": 0.37, "250 K": 0.446, "300 K": 0.505, "400 K": 0.585, "500 K": 0.632, "600 K": 0.662}, "vibrational_entropy_at_300_k_j_per_k_and_mole_of_atoms": 15.3, "zero_point_energy_mev_per_atom": 83.7}, "vibrations": {"method": "Our sums over the same harmonic r²SCAN+rVV10 modes and Allen–Feldman diffusivities of our DFT code, with the cells pooled. A participation ratio is 1 where all atoms share a mode's energy equally.", "known_error": "They weren't checked against measurements. In four cells of various glasses, VASP's wavenumbers agreed within about 5 cm⁻¹ (root mean square). So small a cell describes the lowest band poorly, and overstates a localised mode's participation ratio.", "columns": ["per cent of the modes", "their mean diffusivity in mm²/s", "per cent of the conductivity at 300 K", "their mean participation ratio at Γ", "per cent of the infrared intensity at Γ, by the Born charges of every cell"], "by_wavenumber_per_cm": {"0 to 100": [4.8, 0.738, 12.1, 0.15, 0.7], "100 to 200": [13.0, 0.475, 20.2, 0.3, 3.7], "200 to 300": [14.9, 0.465, 21.1, 0.46, 8.2], "300 to 400": [14.2, 0.446, 17.2, 0.46, 11.5], "400 to 500": [12.6, 0.392, 11.7, 0.43, 14.1], "500 to 600": [11.6, 0.341, 7.9, 0.38, 17.0], "600 to 700": [9.7, 0.284, 4.5, 0.32, 18.0], "700 to 800": [9.1, 0.261, 3.1, 0.26, 13.8], "800 to 900": [6.9, 0.239, 1.7, 0.18, 9.1], "900 to 1000": [2.9, 0.21, 0.5, 0.09, 3.4], "1000 to 1100": [0.3, 0.037, 0.0, 0.02, 0.4]}}, "dielectric_response": {"method": "Perturbation theory in r²SCAN+rVV10 by our DFT code, on a shifted 2×2×2 mesh, with the ions' part from the harmonic modes at Γ. One soft mode can dominate that part in a cell, so these are medians over every cell.", "known_error": "These weren't themselves checked against measurements. In 356 oxide cells both constants were a median 2% above those of a method in VASP, whose static constant erred by about 25% against measured oxides. That one was 1.6 to 1.8 times too high for five of nine films with much La or Zr, and only 0.4 to 0.6 of the four highest measured constants, those of Nb₂O₅, SrTa₂O₆, LaLuO₃ and a bismuth borate.", "electronic_dielectric_constant": 3.23, "static_dielectric_constant": 11.9, "mean_born_charges_e": {"Al": 2.82, "Hf": 4.62, "O": -2.03, "Y": 3.7}}, "run_times": ["r²SCAN+rVV10 relaxation, perturbation theory with a field and Allen–Feldman sums in our DFT code, 6 runs (96 to 104 atoms): 376 to 502 s each on 16 vCPUs (AMD EPYC)."]}